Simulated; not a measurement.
{"formula": "Cs2HBO2", "space_group": "Cmc2_1", "property": "band gap", "method": {"name": "HSE06, without phonons or spin–orbit coupling, but for the values that name the coupling", "program": "dft", "known_error": "In our tests on crystals other than halides to which it gave 4 to 6 eV, HSE06 missed 14 measured band gaps by 0.4 eV on average, nearly always too narrow, and 28 edges of absorption by as much, either way."}, "notes": ["HSE06's band edges were sought on its k-mesh, at points where the ground state's bands lie at or near their edges, and where its own levels pointed to a narrower gap. So a place that symmetry doesn't fix is usually taken from those bands, and is only rough.", "Coordinates of k are in the reciprocal axes of the conventional cell."], "values": {"band_gap_eV": 5.17, "gap_type": "indirect", "valence_top_at": "zone-boundary point k = (0.5, 0.5, 0)", "conduction_bottom_at": "near k = (1, 0.13, 0)", "least_direct_gap_eV": 5.26, "least_direct_gap_at": "near k = (1, 0.13, 0)", "band_gap_with_spin_orbit_eV": 5.17}, "structure": {"cell": {"a": 12.284, "b": 6.324, "c": 6.243}, "sites": [["Cs", "8b", 0.1513, 0.2487, 0], ["H", "4a", 0, 0.4215, 0.3312], ["B", "4a", 0, 0.274, 0.4728], ["O", "8b", 0.1004, 0.2113, 0.5307]], "relaxed_in": "r²SCAN", "starting_structure": "a calculated one from the Alexandria database"}, "ground_state": {"method": "r²SCAN", "program": "dft", "energy_above_hull_meV_per_atom": 42, "band_gap_eV": 4.23, "magnetic_order": "none"}, "notes_on_the_results": {"notes": ["Spin–orbit coupling doesn't change the gap in r²SCAN on this structure, and so is taken not to change HSE06's."]}, "run_times": {"this_property": ["HSE06 single point with band energies (12 atoms, 3×3×3 k-mesh, bands at 8 k-points): 28 s on 16 vCPUs (Intel Xeon).", "r²SCAN+SOC single point with band energies (12 atoms, 36 k-points, with a search for the band edges over many further k-points): 39 s on 16 vCPUs (Intel Xeon).", "Together these used 18 vCPU-minutes.", "Of these, the runs added for a study of the band edges with spin–orbit coupling (methods run: r²SCAN+SOC) used 10 vCPU-minutes.", "A calculation may also rest on runs that weren't added for it."]}}